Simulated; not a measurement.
{"formula": "ScTiCr4", "space_group": "I-4m2", "property": "magnetic moments under pressure", "method": {"name": "r²SCAN, from cells of slightly less and more volume with the shape and atoms relaxed, at 0 K", "program": "dft", "known_error": "In our tests of r²SCAN on three strongly magnetic metals, the net moment's fall with pressure was within 12% of the measured one in two of them, but three times too small in YFe₂, and in 29 crystals whose d ln m/d ln V was 1 or more, another meta-GGA found no magnetic order in half, and typically differed by a factor of two in the rest."}, "notes": ["The remaining notes are on the crystal's structure and ground state.", "r²SCAN puts the magnetic metals Cr, Fe and Co too low in energy beside many of their compounds, so one that has been made can seem unstable, most of all where that element is among its competing phases.", "r²SCAN can give a metal moments that are too large, or that the real one lacks, and can choose the wrong order."], "structure": {"cell": {"a": 5.288, "c": 6.672}, "sites": [["Sc", "2a", 0, 0, 0], ["Ti", "2c", 0, 0.5, 0.25], ["Cr", "8i", 0.2554, 0, 0.3826]], "relaxed_in": "r²SCAN", "starting_structure": "a calculated one from the Alexandria database"}, "values": {"log_moment_slope_with_log_volume": null, "hydrostatic_bulk_modulus_GPa": null}, "ground_state": {"method": "r²SCAN", "program": "dft", "energy_above_hull_meV_per_atom": 207, "magnetic_order": "antiferromagnetic"}, "notes_on_the_results": {"notes": ["Under pressure the stress doesn't follow the strain smoothly, as happens near a transition, so the numbers that follow may be far off, and don't count as results. With 2% less and more volume (steps of 0.02 in ln V), and the shape and atoms relaxed, in the same magnetic order, the pressure changes by +0.98 and −0.34 GPa, which is a bulk modulus of 33.0 GPa. Each 1% of volume changes a by 0.38% and c by 0.24%. The integral of the spin density's size, which is 1.90 μB per atom, changes by −6.61% when squeezed and by +8.20% when stretched, so d ln m/d ln V is 3.70.", "The remaining notes are on the crystal's structure and ground state.", "The crystal's relaxation began in space group F-43m with 6 atoms in the primitive cell, and didn't keep that symmetry."]}, "run_times": {"this_property": ["r²SCAN relaxation in a fixed cell, 7 runs (6 atoms, 10×10×10 k-mesh, spin-polarised): from 43 s to 57 s (both of those: 3 steps) on 16 vCPUs (Intel Xeon), summing to 5.8 min."]}}